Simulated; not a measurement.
{"formula": "Ca5Au6Si4", "space_group": "Cm", "property": "plasma frequency and Fermi velocity", "method": {"name": "r²SCAN", "program": "The DFT code and BoltzTraP2 26.3.1", "known_error": "In our tests on 28 metals, its plasma frequencies missed the measured ones by 13% in the median and were mostly too high, most of all in the magnets Fe and FeSn, at 1.7 and 2.6 times the measured."}, "notes": ["BoltzTraP2 interpolated the bands from 2151 irreducible k-points. The sums over the Fermi surface are at 300 K, without spin–orbit coupling. The plasma frequency is Drude's, unscreened. All electrons are taken to have one mean free path λ, which isn't calculated. Correlations that make electrons heavier are left out."], "structure": {"cell": {"a": 10.519, "b": 4.455, "c": 26.51, "beta": 97.35}, "sites": [["Ca", "2a", 0, 0, 0], ["Ca", "2a", 0.0479, 0, 0.5141], ["Ca", "2a", 0.1965, 0, 0.3942], ["Ca", "2a", 0.2524, 0, 0.9168], ["Ca", "2a", 0.4052, 0, 0.7975], ["Ca", "2a", 0.4463, 0, 0.312], ["Ca", "2a", 0.6003, 0, 0.1979], ["Ca", "2a", 0.657, 0, 0.7188], ["Ca", "2a", 0.8012, 0, 0.5933], ["Ca", "2a", 0.8459, 0, 0.1144], ["Au", "2a", 0.0987, 0, 0.8047], ["Au", "2a", 0.1361, 0, 0.1185], ["Au", "2a", 0.143, 0, 0.6356], ["Au", "2a", 0.3129, 0, 0.032], ["Au", "2a", 0.3291, 0, 0.5068], ["Au", "2a", 0.4981, 0, 0.5988], ["Au", "2a", 0.5137, 0, 0.4256], ["Au", "2a", 0.5443, 0, 0.9204], ["Au", "2a", 0.7365, 0, 0.3151], ["Au", "2a", 0.7411, 0, 0.838], ["Au", "2a", 0.9141, 0, 0.2281], ["Au", "2a", 0.9387, 0, 0.7088], ["Si", "2a", 0.1526, 0, 0.274], ["Si", "2a", 0.2966, 0, 0.2036], ["Si", "2a", 0.3678, 0, 0.6769], ["Si", "2a", 0.5521, 0, 0.0772], ["Si", "2a", 0.6965, 0, 0.0061], ["Si", "2a", 0.7516, 0, 0.47], ["Si", "2a", 0.8962, 0, 0.4004], ["Si", "2a", 0.9616, 0, 0.8831]], "relaxed_in": "r²SCAN", "starting_structure": "a calculated one from the Materials Project"}, "values": {"plasma_frequency_eV": 2.42, "rms_fermi_velocity_1e5_m_per_s": 3.37, "resistivity_times_mean_free_path_1e-16_ohm_m2": 36.3, "lowest_plasma_frequency_eV": 1.22, "highest_plasma_frequency_eV": 3.43, "resistivity_times_mean_free_path_along_best_axis_1e-16_ohm_m2": 18.5, "resistivity_times_mean_free_path_along_worst_axis_1e-16_ohm_m2": 124}, "ground_state": {"method": "r²SCAN", "program": "dft", "energy_above_hull_meV_per_atom": 5, "magnetic_order": "none"}, "notes_on_the_results": {"notes": ["The plasma frequency is 3.43 eV along b, 2.09 at 12° from the normal to the bc plane and 1.22 at 12° from c, with a root mean square of 2.42. On their own k-mesh, these sums have 0.41 states per eV and atom at the Fermi level.", "The resistivity times λ is 18.5 × 10⁻¹⁶ Ω m² along b, 48.5 at 2° from the normal to the bc plane and 124 at 2° from c, with a harmonic mean of 36.3."]}, "run_times": {"this_property": ["r²SCAN single point with band energies, 13 runs (30 atoms, 80 k-points): from 82 s (bands at 46 k-points) to 10 min (bands at 538 k-points) on 16 vCPUs, summing to 79 min.", "BoltzTraP2, band interpolation and Boltzmann transport, 5 runs (30 atoms, 12 bands): from 2 s (46 irreducible k-points) to 20 s (2,151 irreducible k-points) on 4 vCPUs (AMD EPYC), summing to 33 s.", "Together these used 21 vCPU-hours."]}}